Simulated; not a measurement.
{"formula": "RbKRh2O4", "space_group": "P-6m2", "property": "effective masses", "method": {"name": "r²SCAN without spin–orbit coupling or phonons, as the bare bands' conductivity masses, averaged over each edge's carriers at 300 K", "program": "The DFT code and BoltzTraP2 26.3.1"}, "notes": ["A carrier's mass is the harmonic mean over directions.", "The distance to the next band is the least at one k-point, among the states within 0.1 eV of the edge.", "Coordinates of k are in the reciprocal axes of the conventional cell.", "The remaining notes are on the crystal's structure and ground state.", "In our tests on compounds of Rh, Ir, Pd, Pt or Au with oxygen or a halogen, the gap in r²SCAN was typically 30 to 50% narrower than HSE06's, which may itself be too wide."], "caution": "Some of these results are doubtful; see the notes after them.", "values": {"electron_mass_mₑ": 2.0, "electron_masses_by_direction_mₑ": {"in the ab plane": 1.8, "along c": 2.9}, "electron_density_of_states_mass_mₑ": 5.8, "effective_density_of_conduction_states_at_300_K_per_cm3": 3.5e+20, "conduction_bottom_at": "near k = (0.31, 0, 0)", "distance_to_the_next_conduction_band_eV": 0.01, "hole_mass_mₑ": 6.0, "hole_masses_by_direction_mₑ": {"in the ab plane": 5.1, "along c": 9.5}, "hole_density_of_states_mass_mₑ": 11, "effective_density_of_valence_states_at_300_K_per_cm3": 9.6e+20, "valence_top_at": "near k = (0.1, 0, 0)", "distance_to_the_next_valence_band_eV": 0.01}, "structure": {"cell": {"a": 3.214, "c": 11.641}, "sites": [["Rb", "1a", 0, 0, 0], ["K", "1d", "1/3", "2/3", 0.5], ["Rh", "2i", "2/3", "1/3", 0.2566], ["O", "2g", 0, 0, 0.3389], ["O", "2h", "1/3", "2/3", 0.1748]], "relaxed_in": "r²SCAN", "starting_structure": "a calculated one from the Open Quantum Materials Database"}, "ground_state": {"method": "r²SCAN", "program": "dft", "energy_above_hull_meV_per_atom": 4, "magnetic_order": "none"}, "notes_on_the_results": {"notes": ["The gap of these bands, 1.72 eV, is well under HSE06's with spin–orbit coupling, 3.20, but HSE06 can overstate the gaps of such compounds, so either may be the nearer."], "on_the_method": {"known_error": "We have no test on bands as narrow as its holes', whose masses depend strongly on the functional, and whose real carriers often hop as small polarons."}}, "run_times": {"this_property": ["r²SCAN single point with band energies, 4 runs (8 atoms, 98 k-points): from 10 s (bands at 2 k-points) to 22 s (bands at 200 k-points) on 4 vCPUs (Intel Xeon), summing to 64 s.", "r²SCAN single point with band energies, 2 runs (8 atoms, 98 k-points, bands at 320 k-points): 10 to 18 s each on 16 vCPUs (Intel Xeon).", "BoltzTraP2, band interpolation and Boltzmann transport (8 atoms, 6 bands, 300 irreducible k-points): 8 s on 4 vCPUs (AMD EPYC).", "Together these used 12 vCPU-minutes."]}}